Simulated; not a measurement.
{"about": "The threshold displacement energy is the least kinetic energy that one atom of a crystal has to be given for a defect to be left behind. It decides which ions and electrons damage the crystal in plasma etching, ion implantation and electron microscopy, and it depends strongly on the direction of the kick.", "case": "Hf, bonded to 7 O, in HfO2 (monoclinic baddeleyite structure), kicked in one direction (random direction 6, along [1 0.27 −0.19], 39° from pointing at a bonded neighbour)", "series": ["Displacing Hf, bonded to 7 O, in HfO2 (monoclinic baddeleyite structure), as the kick's direction (indexed in axes of about 5.1, 5.2 and 5.3 Å, with β = 99°) changes", "Displacing an atom A, bonded to 7 X, in crystals AX2 of the monoclinic baddeleyite structure, with the kick's direction fixed (random direction 6, along [1 0.27 −0.19], 39° from pointing at a bonded neighbour), as the crystal changes"], "method": "Born–Oppenheimer molecular dynamics in r²SCAN, in VASP (plane waves to 400 eV, the PAW files Hf_pv, O_GW_new, the Γ point alone, no spin, and Gaussian smearing of 0.1 eV), in a cell of 192 atoms at the lattice constants of r²SCAN. One atom of the relaxed crystal is given the kick, and our own velocity Verlet integrator moves the atoms on VASP's forces. Friction on the half of the atoms that lie farthest from the kick stands in for the rest of the crystal. A trajectory ends once every atom is back on a site of its own element, though not necessarily its first one, or once the damage has stopped changing. What is left is then relaxed, and counts as damage if an atom is still out of place and the cell lies over 0.5 eV above the perfect one. The kick is raised in strides of 20%, or more while no atom gets far, and the first stride that leaves damage is halved. Where an atom first went over 1.8 bonds and came back, at under two thirds of the threshold, the kicks 9.5% on either side are tried too.", "limits": "The nuclei are classical and start at rest, with no thermal or zero-point motion, which would blur the threshold. The electrons stay in their lowest state without spin, so excited states and doping play no part. The cell as a whole is neutral, though a vacancy and an interstitial in it can take opposite charges. Damage counts as lasting if it's still there at the end, however small the barrier to its healing, so much of it may not survive at room temperature. A stronger kick doesn't always leave more damage, and a narrow window of damage can be missed between the kicks that were tried, or below them.", "tests_of_the_method": "The cell's size, the friction and the rules for ending a trajectory were tested without DFT, on 180 thresholds in eight classical models of Si, diamond, SiC, GaN, CdTe, quartz and MgO, against longer runs in cells of about 4,000 atoms with no friction, and with the damage relaxed in both. Of the thresholds for any damage, 60% were the same and 86% within 20%, but 8% differed by over a factor of 1.5, and those for a vacancy and an interstitial did about as well. In the same models a search in steps of 9.5% found a lower window of damage in a tenth of the cases, a median 30% lower. The PAW files' errors at short range are from two free atoms' energy in r²SCAN, in VASP at 400 eV, less that with all electrons, in PySCF. Of 24 relaxed vacancy–interstitial pairs that were drawn at random (in Al2O3, AlN, GaAs, Ge, MgO, Si3N4, SiC, SiGe, SiO2), and run for 0.5 ps at about 250 K, 24 lasted. ", "lab_check": "In oxides this method missed its check against measurements. It sets r²SCAN's least threshold for a vacancy and an interstitial, over 10 to 16 directions, against one study's least threshold for each atom, as measured by irradiation with electrons: Al in Al2O3, 16.4 against 18 eV (−9%, Radiation Effects 74, 181 (1983)); O in Al2O3, 21.6 against 76 eV (−72%, Radiation Effects 74, 181 (1983)); O in MgO, 19.7 against 49 eV (−60%, J. Chem. Phys. 90, 807 (1989)). Other measurements for O in Al2O3 run from 40 to 90 eV. The median error is 60%, against a pass mark of 25%. Of the 3 pairs whose measured values differ by a factor of 1.5 or more, 3 are in the right order, against a mark of 80%, and the error in their log ratios is 81% of those ratios' size, against a mark of 50%. That is 3 of the 6 atoms that were planned, and the rest were left out for their cost and their little use in chips. Our damage may be among any element and has to last only a picosecond or less, whereas a measurement is put down to one element, and sees only defects that last far longer. The cause of the miss isn't known. These lowest pairs were each run for 0.5 ps at about 280 K and at 890 K. That of O in Al2O3 healed in one of its two runs, but the next lowest, at 23.7 eV, lasted, as did the other two.", "crystal_in_r²SCAN": {"name": "HfO2 (monoclinic baddeleyite structure)", "axes_in_which_directions_are_indexed_Å": {"a": [5.091, 0.0, -0.01], "b": [0.0, 5.159, 0.0], "c": [-0.857, 0.0, 5.198]}, "volume_per_atom_Å³": 11.37, "masses_Da": {"Hf": 178.49, "O": 16.0}, "shortest_distance_between_the_supercell's_images_Å": 13.4, "the_struck_atom's_bonds_Å": {"O": [2.03, 2.04, 2.13, 2.13, 2.15, 2.23, 2.24]}, "the_struck_atom's_Bader_charge": 2.63, "mean_Bader_charges": {"Hf": 2.63, "O": -1.32}}, "direction": {"name": "random direction 6, along [1 0.27 −0.19], 39° from pointing at a bonded neighbour", "unit_vector": [0.951, 0.252, -0.178], "atoms_near_its_line": [{"element": "O", "ahead_Å": 1.32, "aside_Å": 1.56}, {"element": "O", "ahead_Å": 1.61, "aside_Å": 1.23}, {"element": "O", "ahead_Å": 3.46, "aside_Å": 1.61}, {"element": "Hf", "ahead_Å": 3.47, "aside_Å": 1.76}, {"element": "O", "ahead_Å": 4.31, "aside_Å": 0.89}, {"element": "Hf", "ahead_Å": 4.85, "aside_Å": 1.56}]}, "threshold_displacement_energy_in_r²SCAN": {"for_any_lasting_damage": {"eV": 11.4, "between_eV": [10.9, 11.9]}, "for_a_vacancy_and_an_interstitial": "None of the kicks that were tried, up to 35.7 eV, left it.", "about": "Each is the middle of the two kicks that it lies between. The second needs an empty site: one that is left over when as many sites as possible are each given an atom of their own, within 0.8 of their shortest bond, or 0.65 for an atom of another element that has a nearer site. The second is usually sought up to three times the first, or 153 eV. The first also counts switched bonds and swapped atoms, if they cost over 0.5 eV. Either counts damage among any of the crystal's elements, and not only the struck one."}, "kicks_tried_in_r²SCAN": [{"kick_eV": 9.95, "outcome": "no damage: the crystal healed", "farthest_move_of_the_struck_atom_Å": 1.33, "most_kinetic_energy_of_another_atom_eV": 0.6, "fs": 191, "steps": 53, "drift_in_energy_as_percent_of_the_kick": 3.2}, {"kick_eV": 10.9, "outcome": "no damage: the crystal healed", "farthest_move_of_the_struck_atom_Å": 1.49, "most_kinetic_energy_of_another_atom_eV": 0.6, "fs": 250, "steps": 69, "drift_in_energy_as_percent_of_the_kick": 4.2}, {"kick_eV": 11.9, "outcome": "damage with no empty site (atoms between sites or sharing one: 1 Hf)", "farthest_move_of_the_struck_atom_Å": 1.72, "most_kinetic_energy_of_another_atom_eV": 0.7, "stored_energy_eV": 2.84, "fs": 731, "steps": 197, "drift_in_energy_as_percent_of_the_kick": 12.5}, {"kick_eV": 14.3, "outcome": "no damage: the crystal healed", "farthest_move_of_the_struck_atom_Å": 2.32, "most_kinetic_energy_of_another_atom_eV": 0.8, "fs": 445, "steps": 121, "drift_in_energy_as_percent_of_the_kick": 6.0}, {"kick_eV": 17.2, "outcome": "no damage: the crystal healed", "farthest_move_of_the_struck_atom_Å": 2.56, "most_kinetic_energy_of_another_atom_eV": 0.9, "fs": 431, "steps": 118, "drift_in_energy_as_percent_of_the_kick": 4.6}, {"kick_eV": 20.6, "outcome": "no damage: the crystal healed", "farthest_move_of_the_struck_atom_Å": 2.71, "most_kinetic_energy_of_another_atom_eV": 1.2, "fs": 431, "steps": 120, "drift_in_energy_as_percent_of_the_kick": 3.6}, {"kick_eV": 24.8, "outcome": "no damage: the crystal healed", "farthest_move_of_the_struck_atom_Å": 2.87, "most_kinetic_energy_of_another_atom_eV": 1.4, "fs": 431, "steps": 123, "drift_in_energy_as_percent_of_the_kick": 1.9}, {"kick_eV": 29.7, "outcome": "no damage: the crystal healed", "farthest_move_of_the_struck_atom_Å": 3.02, "most_kinetic_energy_of_another_atom_eV": 1.8, "fs": 438, "steps": 130, "drift_in_energy_as_percent_of_the_kick": 1.3}, {"kick_eV": 35.7, "outcome": "no damage: the crystal healed", "farthest_move_of_the_struck_atom_Å": 3.17, "most_kinetic_energy_of_another_atom_eV": 2.2, "fs": 450, "steps": 141, "drift_in_energy_as_percent_of_the_kick": 1.2}], "course_of_the_weakest_damaging_kick_in_r²SCAN": {"kick_eV": 11.9, "columns": ["fs", "the struck atom's distance from its site, Å", "its kinetic energy, eV", "the cell's potential energy, eV"], "rows": [[8.04, 0.28, 10.84, 0.99], [14.78, 0.5, 8.67, 2.49], [18.45, 0.61, 7.48, 3.3], [29.7, 0.9, 4.73, 5.67], [40.95, 1.12, 2.59, 6.84], [63.45, 1.4, 1.04, 7.96], [93.45, 1.62, 0.41, 9.37], [138.45, 1.72, 0.22, 8.69], [205.95, 1.49, 1.69, 7.12], [310.94, 1.27, 0.05, 6.44], [464.69, 1.38, 0.05, 5.76], [693.43, 1.28, 0.02, 4.83]], "highest_potential_energy": {"eV": 9.62, "as_percent_of_the_kick": 81, "fs": 100.9, "the_struck_atom's_distance_from_its_site_Å": 1.65}, "most_kinetic_energy_of_another_atom": {"element": "Hf", "eV": 0.66, "fs": 52.2}, "closest_approaches_Å": {"Hf–Hf": 2.91, "Hf–O": 1.78, "O–O": 2.2}, "error_of_the_PAW_files_for_two_free_atoms_that_close_as_percent_of_the_kick": {"Hf–O": 0.1}}, "what_it_leaves_in_r²SCAN": {"kick_eV": 11.9, "the_struck_atom_ends": "between sites, 1.3 Å from its start", "empty_sites": [], "atoms_out_of_place": 1, "those_atoms": [{"atom": "the struck Hf (number 0)", "moved_Å": 1.34, "nearest_site": "Hf", "from_that_site_Å": 1.34, "neighbours_Å": [["O", 1.95], ["O", 1.98], ["O", 2.0], ["O", 2.18], ["O", 2.2], ["O", 2.25], ["Hf", 2.99], ["Hf", 3.28]]}], "atoms_that_took_a_like_atom's_site": 0, "stored_energy_eV": 2.84, "stored_as_percent_of_the_kick": 24}, "energies_by_method": {"about": "Single points in VASP, without spin, on the r²SCAN structures from the kick of 11.9 eV, each less the perfect cell's energy in the same method. They show how far the methods agree on the energies behind the threshold, and aren't thresholds themselves.", "potential_energy_of_its_highest_frame": {"r²SCAN": {"eV": 9.62}, "PBEsol": {"eV": 9.19, "percent_over_r²SCAN": -4.5}, "RPBE": {"eV": 9.26, "percent_over_r²SCAN": -3.7}, "HSE06": {"eV": 9.86, "percent_over_r²SCAN": 2.5}, "with_other_settings": {"r²SCAN on four k-points": {"eV": 9.63, "percent_over_r²SCAN": 0.1}}, "the_methods_agree_on_its_sign": true}, "energy_stored_in_the_relaxed_damage": {"r²SCAN": {"eV": 2.84}, "PBEsol": {"eV": 2.77, "percent_over_r²SCAN": -2.5}, "RPBE": {"eV": 2.86, "percent_over_r²SCAN": 0.6}, "HSE06": {"eV": 2.85, "percent_over_r²SCAN": 0.1}, "with_other_settings": {"r²SCAN on four k-points": {"eV": 2.85, "percent_over_r²SCAN": 0.2}}, "the_methods_agree_on_its_sign": true}, "spin": "In r²SCAN, a start from parallel moments on the atoms around the damage finds no lower state with spin."}, "projectiles_from_r²SCAN's_threshold_for_any_damage": {"about": "The least energy with which each could hand a free atom of this element 11.4 eV, in one head-on collision. These aren't a real ion's thresholds: it loses energy on its way in and pushes on several atoms at once, but in a compound can hand on more by way of another element's atom.", "ions_eV": {"H": 510.0, "He": 133.0, "B": 52.9, "F": 32.8, "Ar": 19.1, "As": 13.7, "Xe": 11.7}, "electron_keV": 588.0}, "further_tests": ["In one r²SCAN trajectory at about 260 K, the relaxed damage from the kick of 11.9 eV was still there after 0.5 ps."], "doubts": ["Some of these results are doubtful; see the notes after them."], "structures": {"about": "Lengths are in Å, positions are Cartesian, and atoms are counted from 0.", "primitive_cell": {"symbols": ["Hf", "Hf", "Hf", "Hf", "O", "O", "O", "O", "O", "O", "O", "O"], "cell": [[5.0915, 0.0, -0.0104], [0.0, 5.1587, 0.0], [-0.8572, 0.0, 5.1976]], "positions": [[0.4599, 0.216, 4.1151], [3.7744, 4.9427, 1.0721], [3.3457, 2.7954, 3.6709], [0.8885, 2.3634, 1.5163], [0.2476, 3.8289, 0.1092], [3.9866, 1.3299, 5.078], [4.4152, 1.2495, 2.4792], [-0.181, 3.9092, 2.708], [2.0543, 0.856, 0.8077], [2.1799, 4.3027, 4.3795], [2.6085, 3.4354, 1.7807], [1.6257, 1.7234, 3.4065]]}, "struck_atom_of_the_primitive_cell": 0, "supercell_in_primitive_vectors": [[2, 0, 2], [1, -1, -2], [2, 2, 0]], "struck_atom_of_the_supercell": {"number": 0, "starts_at": [0.461, 0.216, 4.115]}, "supercell_after_the_kick_of_11.9_eV": {"symbols": ["Hf", "Hf", "Hf", "Hf", "O", "O", "O", "O", "O", "O", "O", "O", "Hf", "Hf", "Hf", "Hf", "O", "O", "O", "O", "O", "O", "O", "O", "Hf", "Hf", "Hf", "Hf", "O", "O", "O", "O", "O", "O", "O", "O", "Hf", "Hf", "Hf", "Hf", "O", "O", "O", "O", "O", "O", "O", "O", "Hf", "Hf", "Hf", "Hf", "O", "O", "O", "O", "O", "O", "O", "O", "Hf", "Hf", "Hf", "Hf", "O", "O", "O", "O", "O", "O", "O", "O", "Hf", "Hf", "Hf", "Hf", "O", "O", "O", "O", "O", "O", "O", "O", "Hf", "Hf", "Hf", "Hf", "O", "O", "O", "O", "O", "O", "O", "O", "Hf", "Hf", "Hf", "Hf", "O", "O", "O", "O", "O", "O", "O", "O", "Hf", "Hf", "Hf", "Hf", "O", "O", "O", "O", "O", "O", "O", "O", "Hf", "Hf", "Hf", "Hf", "O", "O", "O", "O", "O", "O", "O", "O", "Hf", "Hf", "Hf", "Hf", "O", "O", "O", "O", "O", "O", "O", "O", "Hf", "Hf", "Hf", "Hf", "O", "O", "O", "O", "O", "O", "O", "O", "Hf", "Hf", "Hf", "Hf", "O", "O", "O", "O", "O", "O", "O", "O", "Hf", "Hf", "Hf", "Hf", "O", "O", "O", "O", "O", "O", "O", "O", "Hf", "Hf", "Hf", "Hf", "O", "O", "O", "O", "O", "O", "O", "O"], "cell": [[8.4685, 0.0, 10.3744], [6.806, -5.1587, -10.4056], [10.183, 10.3175, -0.0208]], "positions": [[1.21, -0.01, 3.03], [3.78, 4.96, 1.06], [3.38, 2.84, 3.69], [0.86, 2.53, 1.48], [0.23, 3.89, 0.08], [3.98, 1.34, 5.09], [4.39, 1.23, 2.5], [-0.15, 3.92, 2.69], [1.92, 0.74, 1.11], [2.24, 4.39, 4.34], [2.66, 3.4, 1.73], [1.62, 1.88, 3.48], [6.42, 0.22, -1.11], [9.73, 4.95, -4.14], [9.3, 2.8, -1.54], [6.84, 2.37, -3.69], [6.2, 3.83, -5.09], [9.93, 1.35, -0.12], [10.36, 1.27, -2.73], [5.76, 3.91, -2.5], [8.01, 0.88, -4.39], [8.14, 4.32, -0.84], [8.56, 3.44, -3.44], [7.56, 1.75, -1.78], [5.54, 0.2, 4.13], [8.84, 4.92, 1.06], [8.43, 2.77, 3.67], [5.98, 2.36, 1.52], [5.35, 3.81, 0.09], [9.09, 1.3, 5.07], [9.51, 1.24, 2.47], [4.93, 3.91, 2.69], [7.11, 0.83, 0.81], [7.26, 4.27, 4.36], [7.7, 3.4, 1.76], [6.7, 1.71, 3.41], [4.67, 0.23, 9.29], [8.02, 4.94, 6.25], [7.57, 2.81, 8.84], [5.12, 2.37, 6.71], [4.5, 3.84, 5.31], [8.27, 1.37, 10.23], [8.65, 1.24, 7.65], [4.07, 3.93, 7.89], [6.3, 0.86, 5.99], [6.39, 4.3, 9.56], [6.85, 3.43, 6.96], [5.87, 1.72, 8.59], [5.56, 5.38, 4.11], [8.8, 10.1, 1.03], [8.43, 7.96, 3.7], [5.97, 7.52, 1.51], [5.35, 8.99, 0.1], [9.07, 6.41, 5.03], [9.51, 6.38, 2.45], [4.91, 9.07, 2.7], [7.14, 6.0, 0.81], [7.23, 9.44, 4.36], [7.67, 8.61, 1.76], [6.72, 6.88, 3.4], [11.49, 0.23, -1.11], [14.89, 4.97, -4.2], [14.39, 2.82, -1.57], [11.96, 2.38, -3.71], [11.28, 3.83, -5.11], [15.02, 1.35, -0.15], [15.45, 1.25, -2.75], [10.87, 3.92, -2.51], [13.12, 0.87, -4.41], [13.2, 4.28, -0.81], [13.65, 3.47, -3.43], [12.67, 1.72, -1.82], [10.68, 0.19, 4.11], [13.97, 4.93, 1.05], [13.53, 2.79, 3.65], [11.06, 2.37, 1.5], [10.44, 3.84, 0.1], [14.17, 1.34, 5.07], [14.59, 1.25, 2.46], [9.99, 3.89, 2.7], [12.24, 0.88, 0.78], [12.35, 4.27, 4.39], [12.77, 3.46, 1.78], [11.82, 1.7, 3.39], [9.74, 0.18, 9.3], [13.08, 4.92, 6.27], [12.66, 2.79, 8.86], [10.21, 2.34, 6.7], [9.58, 3.78, 5.29], [13.26, 1.3, 10.28], [13.74, 1.25, 7.67], [9.16, 3.91, 7.88], [11.4, 0.85, 6.0], [11.51, 4.32, 9.53], [11.93, 3.4, 6.98], [10.94, 1.69, 8.67], [11.51, 5.37, -1.11], [14.84, 10.08, -4.15], [14.4, 7.94, -1.55], [11.95, 7.5, -3.71], [11.29, 8.98, -5.1], [15.02, 6.49, -0.12], [15.44, 6.4, -2.68], [10.86, 9.08, -2.5], [13.07, 6.0, -4.41], [13.17, 9.41, -0.73], [13.63, 8.62, -3.4], [12.67, 6.87, -1.81], [10.64, 5.35, 4.1], [14.03, 10.09, 1.04], [13.58, 7.88, 3.7], [11.02, 7.44, 1.48], [10.41, 8.97, 0.09], [14.15, 6.45, 5.08], [14.58, 6.42, 2.47], [9.95, 8.98, 2.63], [12.29, 6.08, 0.77], [12.47, 9.47, 4.4], [12.6, 8.8, 1.96], [11.82, 6.86, 3.39], [9.78, 5.4, 9.28], [13.03, 10.14, 6.3], [12.67, 7.95, 8.84], [10.2, 7.53, 6.68], [9.47, 8.86, 5.31], [13.3, 6.48, 10.25], [13.74, 6.4, 7.67], [9.17, 9.07, 7.89], [11.35, 5.97, 6.01], [11.55, 9.52, 9.51], [11.97, 8.52, 6.93], [10.94, 6.92, 8.63], [15.74, 0.23, 4.09], [19.06, 4.95, 1.04], [18.63, 2.79, 3.64], [16.17, 2.36, 1.48], [15.53, 3.84, 0.08], [19.28, 1.35, 5.05], [19.68, 1.24, 2.45], [15.1, 3.91, 2.68], [17.31, 0.82, 0.8], [17.47, 4.32, 4.33], [17.91, 3.41, 1.71], [16.88, 1.77, 3.39], [16.6, 5.39, -1.12], [19.91, 10.12, -4.15], [19.46, 7.97, -1.56], [17.02, 7.48, -3.74], [16.44, 9.02, -5.13], [20.11, 6.5, -0.14], [20.56, 6.44, -2.72], [15.94, 9.08, -2.52], [18.17, 5.97, -4.19], [18.34, 9.53, -0.88], [18.76, 8.6, -3.47], [17.71, 6.98, -1.72], [15.75, 5.36, 4.1], [19.05, 10.11, 1.04], [18.62, 7.95, 3.64], [16.19, 7.5, 1.48], [15.53, 8.98, 0.07], [19.24, 6.49, 5.04], [19.69, 6.41, 2.45], [15.06, 9.04, 2.64], [17.31, 5.96, 0.82], [17.46, 9.47, 4.33], [17.9, 8.57, 1.72], [16.88, 6.9, 3.39], [14.87, 5.37, 9.28], [18.2, 10.1, 6.23], [17.76, 7.95, 8.83], [15.3, 7.53, 6.69], [14.72, 8.95, 5.26], [18.4, 6.47, 10.24], [18.83, 6.42, 7.65], [14.24, 9.08, 7.88], [16.46, 6.01, 5.99], [16.59, 9.48, 9.52], [17.04, 8.58, 6.94], [16.04, 6.89, 8.59], [20.83, 5.38, 4.08], [24.11, 10.13, 1.03], [23.77, 7.88, 3.67], [21.26, 7.55, 1.48], [20.61, 9.01, 0.08], [24.2, 6.58, 5.15], [24.89, 6.37, 2.36], [20.19, 9.07, 2.67], [22.42, 6.04, 0.74], [22.56, 9.41, 4.35], [23.0, 8.59, 1.73], [22.01, 6.86, 3.35]]}}, "notes_on_the_results": {"doubts": ["At 10.9 eV the total energy drifted by +0.5 eV, or 4% of the kick.", "At 11.9 eV the total energy drifted by +1.5 eV, or 13% of the kick.", "The damage at 11.9 eV lies in a narrow window, since the next stronger kick that was tried, 14.3 eV, left none."]}, "run_times": ["r²SCAN relaxation of the crystal's own cell in VASP (12 atoms): 1,256 s on 16 vCPUs (AMD EPYC).", "r²SCAN relaxation in VASP (192 atoms): 913 s on 32 vCPUs (AMD EPYC).", "a leg of a r²SCAN trajectory in VASP, 16 runs (192 atoms): 1,443 to 7,334 s each on 32 vCPUs (AMD EPYC, Intel Xeon).", "r²SCAN relaxation after a trajectory, in VASP (192 atoms): 949 s on 32 vCPUs (AMD EPYC).", "single points in VASP (r²SCAN, PBEsol, RPBE), 3 runs (192 atoms): 361 to 444 s each on 32 vCPUs (AMD EPYC).", "single point in VASP (r²SCAN), 4 runs (192 atoms): 402 to 1,182 s each on 32 vCPUs (AMD EPYC, Intel Xeon).", "single points in VASP (r²SCAN, HSE06), 3 runs (192 atoms): 1,957 to 2,518 s each on 32 vCPUs (AMD EPYC).", "r²SCAN single point in VASP, with Bader's charges by critic2 (192 atoms): 284 s on 32 vCPUs (AMD EPYC)."]}